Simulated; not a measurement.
{"formula": "K4P2Se6·4H2O", "space_group": "Cmce", "property": "electric field gradients and quadrupole couplings", "method": {"name": "r²SCAN", "program": "dft", "known_error": "In our tests on 74 crystals, 83 quadrupole couplings of various elements lay typically 10% from the measured ones, and within 25% four times in five, though small ones can be far off."}, "notes": ["The gradients are for atoms at rest. Vzz is the tensor's principal value of largest size. A coupling is the size of eQVzz/h, for the isotope's tabulated quadrupole moment Q (Stone, IAEA, INDC(NDS)-0833, 2021). A site's number counts its element's sites in the structure's order.", "Our tests had no ²H. Where water or a CH₃, NH₃ or NH₄ group turns, a measured coupling is an average, and can be far smaller.", "The remaining notes are on the crystal's structure and ground state.", "The gap in r²SCAN is typically 20 to 30% too narrow, by our tests."], "caution": "Some of these results are doubtful; see the notes after them.", "values": {"sites": {"K1": {"Vzz_1e21_V_per_m2": -1.57, "asymmetry": 0.68, "Vzz_axis": "towards a neighbouring O", "isotope": "39K", "quadrupole_coupling_size_MHz": 2.29, "highest_NQR_line_MHz": 1.23}, "K2": {"Vzz_1e21_V_per_m2": -1.31, "asymmetry": 0.82, "Vzz_axis": "at 43° to its shortest bond (to O)", "isotope": "39K", "quadrupole_coupling_size_MHz": 1.91, "highest_NQR_line_MHz": 1.06}, "H1": {"Vzz_1e21_V_per_m2": 3.85, "asymmetry": 0.12, "isotope": "2H", "quadrupole_coupling_size_MHz": 0.266, "highest_NQR_line_MHz": 0.207}, "H2": {"Vzz_1e21_V_per_m2": 3.51, "asymmetry": 0.11, "isotope": "2H", "quadrupole_coupling_size_MHz": 0.243, "highest_NQR_line_MHz": 0.189}, "P": {"Vzz_1e21_V_per_m2": 0.3, "asymmetry": 0.27}, "O": {"Vzz_1e21_V_per_m2": -14.1, "asymmetry": 0.81, "isotope": "17O", "quadrupole_coupling_size_MHz": 8.75, "highest_NQR_line_MHz": 2.39}, "Se1": {"Vzz_1e21_V_per_m2": 47.8, "asymmetry": 0.15}, "Se2": {"Vzz_1e21_V_per_m2": 49.1, "asymmetry": 0.05}}}, "structure": {"cell": {"a": 11.804, "b": 12.677, "c": 11.904}, "sites": [["K", "8e", 0.25, 0.1599, 0.25], ["K", "8f", 0, 0.0345, 0.6399], ["H", "16g", 0.1113, 0.1874, 0.477], ["H", "16g", 0.2059, 0.1059, 0.4966], ["P", "8f", 0, 0.0833, 0.9634], ["O", "16g", 0.1371, 0.1182, 0.452], ["Se", "8f", 0, 0.1892, 0.1089], ["Se", "16g", 0.1542, 0.0953, 0.8617]], "relaxed_in": "r²SCAN", "starting_structure": "a calculated one from the Materials Project"}, "ground_state": {"method": "r²SCAN", "program": "dft", "energy_above_hull_meV_per_atom": 0, "magnetic_order": "none"}, "notes_on_the_results": {"notes": ["Where the asymmetry is near 1, Vzz's sign and axis say little."]}, "run_times": {"this_property": ["r²SCAN single point with electric field gradients (48 atoms, 60 k-points): 23 s on 16 vCPUs (AMD EPYC)."]}}